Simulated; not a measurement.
{"formula": "Cu2RuGa", "space_group": "P4/mmm", "property": "Mössbauer parameters", "of": {"nucleus": "99Ru"}, "method": {"name": "r²SCAN", "program": "dft", "known_error": "In our tests its isomer shifts missed 11 measured ones by 0.06 mm/s on average, of a range of 1.9."}, "notes": ["The parameters are for atoms at rest. Velocities are for the γ ray of 89.4 keV. The coupling is eQVzz, for the excited level's tabulated quadrupole moment Q of +231 mb (Stone, IAEA, INDC(NDS)-0833, 2021).", "The hyperfine field rests on the calculated magnetic order, leaves out its orbital and dipolar parts, which can be as large, and isn't given as a value. In our tests on two oxides, with parallel spins, it was 0.9 and 2.9 times the measured one.", "The isomer shift is against Ru metal, from the density at the nucleus by a straight line that is fitted to the measured shifts of 11 sites. Four of those are complex ions, which we calculated in salts of our own choice. We haven't compared this nucleus's calculated couplings with measured ones.", "The gradients are those of the magnetic state, whose order, uneven filling of the orbitals or slight distortion can give a site a gradient or an asymmetry that the structure's symmetry forbids.", "The remaining notes are on the crystal's structure and ground state.", "r²SCAN can give a metal moments that are too large, or that the real one lacks, and can choose the wrong order."], "caution": "The crystal's structure or ground state is in some doubt; see the notes after the results.", "structure": {"cell": {"a": 3.595, "c": 3.942}, "sites": [["Cu", "2e", 0, 0.5, 0.5], ["Ru", "1a", 0, 0, 0], ["Ga", "1c", 0.5, 0.5, 0]], "relaxed_in": "r²SCAN", "starting_structure": "a calculated one from the Alexandria database"}, "values": {"sites": {"Ru": {"isomer_shift_mm_per_s": -0.56, "quadrupole_coupling_mm_per_s": -0.69, "Vzz_1e21_V_per_m2": -8.86, "asymmetry": 0, "Vzz_axis": "along c", "contact_hyperfine_field_T": null}}}, "ground_state": {"method": "r²SCAN", "program": "dft", "energy_above_hull_meV_per_atom": 61, "magnetic_order": "ferromagnetic"}, "notes_on_the_results": {"notes": ["At Ru the calculation gives a contact hyperfine field of −2.6 T, counted as positive along the crystal's net spin moment.", "By Löwdin's projections, Ru's d orbitals hold 7.61 electrons, and dxy + dx²−y² − (dxz + dyz)/2 − dz² is −0.21, with z along the axis of Vzz. These counts move charge from anions to cations, so they compare only between sites with like neighbours, and to about 0.03 electron. A positive imbalance makes Vzz more positive, but uneven p orbitals, which aren't counted, often outweigh it.", "The remaining notes are on the crystal's structure and ground state.", "The ground state leaves out spin–orbit coupling, which is strong on Ru, and can change or remove the moments, and with them the order and any gap."]}, "run_times": {"this_property": ["r²SCAN single point with electric field gradients, 2 runs (4 atoms, spin-polarised): 66 s (7,680 k-points) and 93 s (19,360 k-points) on 16 vCPUs (AMD EPYC).", "r²SCAN single point (4 atoms, 4,056 k-points, spin-polarised): 76 s on 4 vCPUs (AMD EPYC).", "Together these used 47 vCPU-minutes."]}}